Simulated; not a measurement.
{"fragment": "SiH2I", "formula": "SiH2I", "covered_by": "CH3*, 6 in the cell, or 4.8 a nm²", "face": "tetragonal WSi₂(112)", "about": "Part of a network of reactions for the thermal atomic layer deposition of WSi2 on itself. The slab was cut from the crystal at rev-vdW-DF2's lattice (a = 3.226, c = 7.858 Å), and is 8.4 Å thick, with its lowest 57% of atoms held and Si outermost. In rev-vdW-DF2 it had the lowest surface energy of 19 endings of 9 low-index faces that aren't polar, each in its smallest cell, at chemical potentials midway between those of the film's equilibria with its two neighbouring solids. In rev-vdW-DF2's tests of this slab with Cl, CO and an adatom, a finer k-mesh than the energies' moved an energy of adsorption by up to 0.005 eV (0.3%), a wider cell (where the site was the same) by 0.04 eV (2.4%), and more held layers by 0.09 eV (5.5%), where the percentages are of those energies' mean size. Its outer atoms shift off their symmetric places, in patterns that lie within 0.02 eV a cell of one another. The film is taken to be this form of the crystal, though it may grow in another, or be amorphous.", "method": "Plane-wave PAW DFT in our DFT code. rev-vdW-DF2 made the structures and vibrations, from starts that learned potentials proposed, and r²SCAN+rVV10, optB88-vdW and RPBE are single points on those structures. optB88-vdW is close kin to rev-vdW-DF2, so their agreement shows little. RPBE has no dispersion, so it binds large fragments too weakly, to the slab and to each other. A star marks what is adsorbed. Energies are electronic, with no zero-point energy unless they say so. PET-MAD ran with D3 dispersion. The slab is W24Si60, with its lowest 48 atoms held, in a cell of 1.24 nm² by 25 Å, with a dipole correction. Its k-mesh is 2×2 shifted for structures and 3×3 for energies, which are extrapolated from a Gaussian smearing of 0.2 eV. Each energy had a search for lower electronic states. rev-vdW-DF2's also tested for a magnet, and the other methods have spin only where it found one. In a bond or a structure the slab's atoms are marked (s) and the layer's (l), and z is from the slab's highest atom under the layer alone. Atoms count as bonded within 1.22 times the sum of their covalent radii plus 0.1 Å, and hollows of different stacking aren't told apart. Wavenumbers are with the slab held still, so by the reduced mass the stretch of a bond to one of its atoms is too low, by up to about half where that atom is much the lighter. The layer is held still too, so the stretch of a heavy atom's bond to one of its light atoms can be several times too low. The layer's copies are spectators, and whatever the equation names is added to them. Every structure has that same count, which stay whole on the slab but are arranged anew, and its energy is taken against the layer alone, as its own search arranged it, which needn't be the lowest way. What is added can squeeze the spectators into the rest of a small cell, which can cost more than on a wide face at this coverage. Only a metal atom that is added, bare or in a complex, may bond to spectators, and not if one of its ligands is their like. Any other bond to one counts as another species, and so as another step. Whether such a layer would form, or last at a process's temperature, isn't tested here.", "the_layer_alone_in_rev-vdW-DF2": {"copies_by_their_bonds": {"C to 1 Si": 6}}, "known_errors": ["Against 9 binding energies of H, O and small molecules on Ru, Rh and Ir, derived from measurements, the mean absolute error was 0.33 eV (29% of the mean size) in rev-vdW-DF2, 0.49 (43%) in r²SCAN+rVV10, 0.33 (29%) in optB88-vdW and 0.29 (25%) in RPBE. In rev-vdW-DF2, all of them were too strong. RPBE's error is mostly that of NH₃ and two alkanes, which it binds too weakly or not at all. In rev-vdW-DF2, 7 differences between them of over 0.2 eV (0.61 on average) were 25% off, and 100% had the right sign. So rev-vdW-DF2 missed our pass mark (0.2 eV and 25%, with differences under 50% off and 85% right in sign). Trends between faces are barely tested. No measured case had a halogen, a precursor or a large ligand, or was on Mo or a compound.", "That check is of clean faces. Among spectators only two values were checked, water's binding among O on Ru and CO's barrier to burning among O on Rh (with 0.44 of a layer, against the measured 0.5), and the mean absolute error was 0.18 eV (20% of the mean size) in rev-vdW-DF2, 0.33 (37%) in r²SCAN+rVV10, 0.18 (21%) in optB88-vdW and 0.27 (30%) in RPBE. These are too few for a pass.", "A lower arrangement may exist. A fragment that is no step's reactant has seldom had such a start.", "Of 161 random states and tops on covered faces, a search twice as long from another seed found one lower by over 0.1 eV for 29 (18%), by 1.12 eV at most, and only a higher one for 25. It found one for 1 of the 2 that had none.", "In 14 random cases with no spin in the narrower cells, VASP's r²SCAN+rVV10 gave the saddles' heights over their two ends within 0.008 eV of this program's on average (1.0% of their mean size), and 0.04 eV at worst."], "search": "The learned potential PET-MAD relaxed 68 starts, and then 32 changes to the lowest. Some were set aside, as a spectator rose out of contact with the slab (12 starts); it broke up (8 starts). Another learned potential relaxed the lowest again. DFT relaxed 2 of the proposed structures.", "reaction": "SiH4(g) + HI(g) → SiH2I* + 1.5 H2(g)", "its_energy_eV": {"covered": {"rev-vdW-DF2": -1.18, "r²SCAN+rVV10": -1.24, "optB88-vdW": -1.2, "RPBE": 0.12, "range": "1.36 eV, 145% of their mean size (0.06 eV without RPBE)", "signs": "differ, but only by RPBE's"}, "clean": {"rev-vdW-DF2": -1.74, "r²SCAN+rVV10": -1.85, "optB88-vdW": -1.8, "RPBE": -1.16}}, "rise_from_the_clean_face_eV": {"rev-vdW-DF2": 0.57, "r²SCAN+rVV10": 0.61, "optB88-vdW": 0.6, "RPBE": 1.29, "range": "0.72 eV, 94% of their mean size (0.04 eV without RPBE)", "signs": "agree"}, "in_rev-vdW-DF2": {"bonded": "Si to 1 Si and 1 W; H to 1 Si", "bonded_on_the_clean_face": "Si to 1 Si", "bonds_to_the_slab_Å": {"Si1–W(s)": [2.48], "Si1–Si(s)": [2.8], "H3–Si(s)": [1.76]}, "own_bonds_Å": {"Si1–H2": 1.51, "Si1–H3": 1.6, "Si1–I4": 2.6}, "bader_charge_e": -0.44, "bader_charges_e": {"Si1": 1.35, "H2": -0.63, "H3": -0.68, "I4": -0.48}, "work_function_eV": {"the_layer_alone": 4.12, "with_it": 4.49}, "wavenumbers_cm-1": "39 70 78 215 228 325 540 681 737 1064 1585 2036", "to_the_nearest_spectators_Å": ["I4–H(l) 2.86", "I4–H(l) 2.98", "I4–H(l) 3.00"], "structure_Å": "Si1 0.00 0.00 1.09; H2 -0.98 0.64 2.04; H3 1.17 1.08 1.27; I4 1.02 -1.66 2.81; W(s) -0.36 -0.59 -1.29; Si(s) -1.15 1.84 -0.67; Si(s) 2.71 0.93 0.41; H(l) 3.39 -0.06 2.64; H(l) 1.09 -4.60 2.34; H(l) -1.65 -2.95 2.40"}, "doubts": ["Some of these results are doubtful; see the notes after them."], "notes_on_the_results": {"doubts": ["SiH2I*, with the layer, moves an atom of the slab by about 1.38 Å, so it doesn't simply lie on the face as that was cut.", "In rev-vdW-DF2 1 of 5 starts of SiH2I* on the clean face didn't stay as they were. The lowest of those became SiH2* + I*, 0.48 eV below the given state, which may be short-lived."]}, "run_times": ["a search for a fragment's layers with the learned potential PET-MAD (156 atoms): 7,983 s on 16 vCPUs (AMD EPYC).", "anneals by molecular dynamics, and relaxations with a learned potential, and not DFT (108 atoms): 103 s on one shared H100.", "relaxations with a learned potential, and not DFT, 2 runs (108 to 112 atoms): 1 to 3 s each on one shared H100.", "rev-vdW-DF2 relaxation of a slab in our DFT code, 4 runs (108 to 112 atoms): 119 to 366 s each on 16 vCPUs (AMD EPYC, Intel Xeon).", "rev-vdW-DF2 single point on a slab in our DFT code, with a search for lower electronic states, 3 runs (108 to 112 atoms): 27 to 310 s each on 16 vCPUs (AMD EPYC).", "a search for a fragment's poses with the learned potential PET-MAD (88 atoms): 162 s on 16 vCPUs (Intel Xeon).", "a search for a fragment's poses among spectators with the learned potential PET-MAD (112 atoms): 457 s on 16 vCPUs (Intel Xeon).", "r²SCAN+rVV10 single point on a slab in our DFT code, with a search for lower electronic states, 2 runs (108 to 112 atoms): 121 to 169 s each on 16 vCPUs (AMD EPYC).", "optB88-vdW single point on a slab in our DFT code, with a search for lower electronic states, 2 runs (108 to 112 atoms): 63 to 92 s each on 16 vCPUs (AMD EPYC, Intel Xeon).", "RPBE single point on a slab in our DFT code, with a search for lower electronic states, 2 runs (108 to 112 atoms): 45 to 57 s each on 16 vCPUs (AMD EPYC, Intel Xeon).", "rev-vdW-DF2 force constants of an adsorbate by finite differences in our DFT code (112 atoms): 596 s on 16 vCPUs (Intel Xeon)."]}